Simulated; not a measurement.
{"material": "amorphous Si₃₂Ge₂₅Se₄₃", "nominal_atomic_percent": {"Ge": 25.0, "Se": 43.0, "Si": 32.0}, "how_its_cells_were_made": "A learned potential (a NEP) cooled 6 melts of about 100 atoms (starting temperature 1200 K) at 0.7 K/ps, under 0.3 GPa, and another, PET-MAD, annealed them. VASP, in r²SCAN+rVV10 without spin, then relaxed each glass's atoms and volume at 0 K. The melts were cooled under a load, which was chosen to bring six trial glasses near their measured densities. So fast a quench leaves more disorder than a real glass has, and the composition may really crystallise or unmix.", "cell": "Number 2 of 6. One cell's values scatter about the glass's.", "atoms_in_the_cell": {"Ge": 25, "Se": 43, "Si": 32}, "structure": {"method": "A learned potential's quench, last relaxed in r²SCAN+rVV10 by our DFT code.", "cubic_cell_side_angstrom": 13.738, "positions_angstrom": {"Ge": [[2.32, 9.64, 1.35], [0.52, 13.23, 1.21], [7.49, 1.89, 13.44], [13.34, 9.34, 7.45], [0.09, 11.85, 7.78], [4.55, 6.49, 8.85], [8.79, 0.65, 4.05], [9.87, 10.62, 13.48], [5.03, 10.64, 5.75], [3.51, 8.38, 5.87], [1.22, 8.25, 9.15], [12.49, 4.8, 8.27], [12.31, 13.3, 9.02], [3.97, 1.26, 5.29], [11.02, 10.26, 7.21], [3.44, 12.53, 5.8], [7.74, 11.98, 8.69], [5.42, 9.75, 12.93], [6.85, 4.15, 12.3], [13.65, 13.0, 5.6], [8.71, 0.57, 1.48], [10.56, 4.21, 0.4], [12.19, 7.01, 7.03], [5.34, 2.01, 1.01], [1.94, 4.7, 6.57]], "Se": [[2.7, 9.73, 12.63], [7.96, 11.98, 0.94], [6.06, 10.74, 9.91], [9.02, 3.93, 2.38], [11.01, 1.5, 4.27], [10.09, 8.23, 6.18], [3.4, 8.85, 8.38], [8.79, 8.5, 0.49], [8.87, 3.88, 8.82], [4.63, 8.91, 1.87], [5.35, 0.59, 3.04], [11.53, 6.18, 1.52], [2.55, 5.89, 12.08], [6.11, 5.65, 0.58], [1.05, 5.83, 8.73], [13.17, 8.21, 12.46], [1.67, 2.82, 2.98], [6.82, 7.32, 8.19], [11.06, 12.11, 10.7], [7.54, 7.3, 3.8], [4.14, 5.8, 6.49], [5.66, 4.42, 3.84], [2.99, 3.02, 8.15], [11.73, 10.48, 1.51], [2.4, 6.49, 3.2], [12.91, 6.17, 4.9], [6.98, 0.05, 11.89], [3.25, 1.85, 11.58], [0.07, 2.97, 13.3], [10.76, 0.84, 7.71], [2.93, 12.31, 10.05], [9.34, 8.9, 10.36], [5.91, 7.69, 11.67], [10.92, 0.43, 0.57], [10.53, 2.09, 11.36], [0.34, 12.78, 12.57], [5.76, 1.37, 8.62], [7.77, 2.1, 5.61], [11.87, 5.58, 10.55], [4.21, 12.66, 13.63], [0.34, 1.62, 6.01], [0.13, 1.41, 9.88], [8.97, 5.42, 12.35]], "Si": [[10.11, 4.25, 10.7], [12.06, 12.71, 1.91], [1.54, 11.55, 4.68], [10.62, 11.3, 5.08], [7.33, 5.38, 2.61], [1.56, 1.34, 7.9], [5.39, 10.68, 3.25], [1.04, 9.36, 5.48], [2.26, 12.86, 7.92], [7.05, 8.68, 9.96], [1.53, 7.93, 11.62], [11.8, 13.12, 4.2], [2.06, 11.82, 2.42], [7.53, 0.41, 9.71], [1.71, 0.19, 11.13], [6.86, 12.16, 6.45], [4.75, 4.16, 1.78], [6.09, 0.7, 6.43], [2.46, 4.67, 1.84], [8.92, 8.84, 2.73], [9.79, 10.85, 9.21], [4.29, 12.44, 2.19], [13.21, 8.3, 4.07], [13.42, 6.72, 0.46], [1.13, 4.98, 13.65], [1.37, 1.7, 1.01], [7.7, 10.87, 2.96], [0.83, 7.85, 2.16], [8.47, 12.11, 4.78], [3.43, 1.11, 13.71], [10.95, 9.22, 4.0], [9.44, 1.71, 9.38]]}}, "density": {"method": "The volume that VASP's r²SCAN+rVV10 gave after the learned potential's quench.", "known_error": "It was about 4% under the measured density in 32 chalcogenide glasses and films.", "g_per_cm3": 3.91}, "thermal_conductivity": {"method": "Calculated by the harmonic theory of Allen and Feldman, in r²SCAN+rVV10 without spin, by our plane-wave PAW DFT code. That relaxed the cell's atoms again at its volume, to 0.003 eV/Å, and found its force constants by perturbation theory, at 300 eV and Γ. They were interpolated to 4×4×4 wavevectors, with the long-ranged forces of the Born charges. A mode's diffusivity sums its couplings to the others by the heat flux, and we gave that sum's delta function a Gaussian's standard deviation of 0.54 meV, which is four spacings of the lower half of the modes. The modes have Bose–Einstein statistics, and the structure is frozen at every temperature. Anharmonicity, the long free paths of sound waves, any electrons' heat and a film's interfaces are left out.", "known_error": "It usually reads low, and it failed its check on changes. For about 35 chalcogenide glasses and films at room temperature, it gave a median of about 0.75 of the measured value, and 0.6 to 1.15 for eight in ten. Most bulk selenides read about 0.7, as did Ge₂Sb₂Te₅, the best-measured film, while one laboratory's films and two Te-rich glasses mostly read high. It followed the changes among bulk Ge–Ga–Se glasses, but among like tellurides it did worse than assuming none. Other temperatures are unchecked, and many such glasses soften or crystallise below 600 K.", "at_300_k_w_per_m_k": 0.206, "along_x_y_and_z_at_300_k_w_per_m_k": [0.236, 0.184, 0.197], "by_temperature_w_per_m_k": {"100 K": 0.173, "150 K": 0.191, "200 K": 0.199, "250 K": 0.203, "300 K": 0.206, "400 K": 0.208, "500 K": 0.21, "600 K": 0.211}}, "dielectric_response": {"method": "Perturbation theory in r²SCAN+rVV10 by our DFT code, on one shifted k-point, with the ions' part from the harmonic modes at Γ. One soft mode can dominate that part in a cell.", "known_error": "These weren't checked against measurements, and defect levels in a quenched cell's gap can inflate them. In 99 chalcogenide cells the electronic constant was a median 6% above that of a method in VASP, and the static one 9%. In this cell, the program warned that the k-points may be too few for this response.", "electronic_dielectric_constant": 9.46, "static_dielectric_constant": 13.3, "mean_born_charges_e": {"Ge": 1.22, "Se": -1.58, "Si": 1.17}}, "run_times": ["r²SCAN+rVV10 relaxation, perturbation theory with a field and Allen–Feldman sums in our DFT code (100 atoms): 851 s on 16 vCPUs (AMD EPYC)."]}